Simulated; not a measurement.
{"formula": "TlPb2BrCl4", "space_group": "C2/m", "property": "spin–orbit splittings at the band edges", "method": {"name": "r²SCAN with spin–orbit coupling", "program": "dft", "known_error": "In our tests on 11 semiconductors with no atom heavier than tellurium, r²SCAN's split-off energies were typically 5% under the measured ones (in Carrier and Wei, arXiv:cond-mat/0403409), while its gaps are usually too narrow, and its spin splittings have had only one test against measurement (Sakano et al., arXiv:1205.3005)."}, "notes": ["The bands, and so the gap, were made self-consistent with spin–orbit coupling, with no atom moved.", "The crystal has an inversion, which with time reversal keeps every level twofold, so no band's spins are split.", "Coordinates of k are in the reciprocal axes of the conventional cell.", "The remaining notes are on the crystal's structure and ground state.", "Without spin–orbit coupling, the gap in r²SCAN+rVV10 of a halide of Tl or Pb is typically about 10% too narrow.", "With spin–orbit coupling a gap in r²SCAN+rVV10 is usually too narrow, so it needn't be nearer the real one than the gap without."], "caution": "The crystal's structure or ground state is in some doubt; see the notes after the results.", "structure": {"cell": {"a": 14.351, "b": 4.183, "c": 8.088, "beta": 109.61}, "sites": [["Tl", "2a", 0, 0, 0], ["Pb", "4i", 0.1795, 0, 0.6994], ["Br", "2d", 0, 0.5, 0.5], ["Cl", "4i", 0.1885, 0, 0.3319], ["Cl", "4i", 0.3488, 0, 0.0496]], "relaxed_in": "r²SCAN+rVV10", "starting_structure": "a calculated one from the Alexandria database"}, "values": {"r²SCAN_gap_without_the_coupling_eV": 3.18, "r²SCAN_gap_with_the_coupling_eV": 2.61, "valence_top_at": "zone-boundary point k = (1, 0, 0)", "conduction_bottom_at": "zone-boundary point k = (1, 0, −0.5)", "valence_spin_splitting_meV": 0, "valence_spin_splitting_coefficient_α_eV_Å": 0, "conduction_spin_splitting_meV": 0, "conduction_spin_splitting_coefficient_α_eV_Å": 0}, "ground_state": {"method": "r²SCAN+rVV10", "program": "dft", "energy_above_hull_meV_per_atom": 45, "magnetic_order": "none"}, "notes_on_the_results": {"notes": ["Without the coupling, neither edge is a threefold level that lies clear of the other bands, so no split-off energy is given.", "The remaining notes are on the crystal's structure and ground state.", "The crystal's relaxation moved far from the starting structure."]}, "run_times": {"this_property": ["r²SCAN single point, 2 runs (8 atoms): 8 s (48 k-points) and 17 s (200 k-points) on 4 vCPUs (Intel Xeon).", "r²SCAN single point with band energies, 3 runs (8 atoms, 48 k-points): from 8 s (bands at 10 k-points) to 23 s (bands at 98 k-points) on 4 vCPUs (Intel Xeon), summing to 46 s.", "r²SCAN+SOC single point with band energies (8 atoms, 48 k-points, with a search for the band edges over many further k-points): 10 s on 16 vCPUs (Intel Xeon).", "Together these used 7.4 vCPU-minutes."]}}